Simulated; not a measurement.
{"formula": "Ac2Rh2I", "space_group": "P-6m2", "property": "relaxed structure and formation energy", "method": {"name": "r²SCAN+rVV10", "program": "dft", "known_error": "On compounds with a large volume per atom in our tests, it missed measured formation enthalpies by 0.06 eV per atom and volumes by 1.7% on average."}, "notes": ["A learned potential took the relaxation's first steps, and DFT finished it. No distortion of lower symmetry was looked for, except any that an order of spins or orbitals brings, so the crystal may be unstable against one.", "The values with spin–orbit coupling rest on a further run, with no atom moved. All the others leave it out.", "The hull is built from a list of measured and predicted phases of these elements, in the same method. Most of those were relaxed by a learned potential and then loosely by DFT, which in a few left the potential's cell as it was.", "In our tests the cohesive energies of 22 transition metals missed by 0.4 eV per atom on average, and a compound carries its elements' errors in proportion.", "The states at the Fermi level are averaged over about 0.1 eV.", "A label such as Rh1 counts that element's sites, in the structure's order.", "The formation energy is relative to fcc Ac, fcc Rh and solid I₂.", "Our list of phases has no other structure of this formula, so none was compared.", "Actinium has no stable isotope, so this crystal is radioactive."], "structure": {"cell": {"a": 4.374, "c": 9.195}, "sites": [["Ac", "2g", 0, 0, 0.2106], ["Rh", "1c", "1/3", "2/3", 0], ["Rh", "1e", "2/3", "1/3", 0], ["I", "1d", "1/3", "2/3", 0.5]], "relaxed_in": "r²SCAN+rVV10", "before_relaxation": {"source": "a guess, made by putting other elements into another crystal's structure, and relaxing or resizing it with learned potentials", "space_group": "P-6m2", "cell": {"a": 4.417, "c": 9.193}, "sites": [["Ac", "2g", 0, 0, 0.209], ["Rh", "1c", "1/3", "2/3", 0], ["Rh", "1e", "2/3", "1/3", 0], ["I", "1d", "1/3", "2/3", 0.5]]}}, "values": {"formation_energy_eV_per_atom": -1.021, "energy_above_hull_meV_per_atom": 0, "cohesive_energy_eV_per_atom": 5.18, "band_gap_eV": 0.0, "states_at_fermi_level_per_eV_per_atom": 0.6, "unenhanced_sommerfeld_coefficient_mJ_per_K2_per_mol_of_atoms": 1.42, "density_g_per_cm3": 8.58, "volume_Å3_per_atom": 30.47, "magnetic_order": "none", "formation_energy_with_spin_orbit_eV_per_atom": -1.012, "band_gap_with_spin_orbit_eV": 0.0, "states_at_fermi_level_with_spin_orbit_per_eV_per_atom": 0.62, "dimensions_of_bonding": 3, "is_polar": false, "nearest_neighbours_Å": {"Rh–Rh": 2.53, "Ac–Rh": 3.18, "Ac–I": 3.67}, "neighbours": {"Ac": "6 Rh at 3.18 Å, 3 I at 3.67 Å and 1 Ac at 3.87 Å", "Rh1": "3 Rh at 2.53 Å and 6 Ac at 3.18 Å", "Rh2": "3 Rh at 2.53 Å and 6 Ac at 3.18 Å", "I": "6 Ac at 3.67 Å [IAc₆ trigonal prism]"}, "lowest_mixture_of_other_formulas": [{"formula": "AcRhI", "space_group": "R-3m", "share_of_atoms": 0.6, "formation_energy_eV_per_atom": -1.195, "structure_is_from": "Alexandria"}, {"formula": "AcRh", "space_group": "P6_3/mmc", "share_of_atoms": 0.4, "formation_energy_eV_per_atom": -0.72, "structure_is_by_analogy": true}], "energy_above_that_mixture_meV_per_atom": -16}, "notes_on_the_results": {"notes": ["Through its 3 I, Ac shares a face with 1 Ac, and corners with 12 Ac (Ac–I–Ac 73 to 140°). That count leaves out Rh.", "The relaxed crystal is itself among the listed phases, one built by analogy with a form of La₂Cu₂I.", "No lower state came from starting with parallel spins."]}, "run_times": {"relaxation_and_ground_state": ["The learned potential PET-MAD, first guess at the structure, which DFT may not use (5 atoms): 16 s on 4 vCPUs (AMD EPYC).", "r²SCAN+rVV10 single point, 5 runs (5 atoms): from 16 s (256 k-points, light settings) to 84 s (256 k-points, spin-polarised, light settings) on 4 vCPUs (Intel Xeon), summing to 3.9 min.", "r²SCAN+rVV10 relaxation (5 atoms, 324 k-points, 7 steps): 4.0 min on 4 vCPUs (Intel Xeon).", "r²SCAN+rVV10 single point with band energies (5 atoms, 405 k-points, bands at 128 k-points): 51 s on 4 vCPUs (Intel Xeon).", "r²SCAN+rVV10 single point with density of states (5 atoms, 196 k-points, 1,568-point k-mesh for the density of states): 58 s on 4 vCPUs (Intel Xeon).", "r²SCAN+rVV10+SOC single point with density of states (5 atoms, 196 k-points, 1,568-point k-mesh for the density of states): 61 s on 16 vCPUs (Intel Xeon).", "Together these used 56 vCPU-minutes."]}}